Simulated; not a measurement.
{"formula": "Cu2HgGeSe2S2", "space_group": "C2", "property": "Raman spectrum", "method": {"name": "harmonic modes at Γ, from force constants, Born charges and Raman tensors by perturbation theory in r²SCAN, with Placzek's formula for a powder's areas at 532 nm and 300 K, off resonance", "program": "The DFT code, with our own scripts for the modes, their symmetries and their areas", "known_error": "In our tests on 40 insulators, half of 110 measured Raman lines were met within 1.4%, and nine in ten within 7%."}, "notes": ["Strongest means of largest area. Widths aren't calculated, and a narrow line may stand taller.", "Only a few kinds of bond are examined in naming a mode's motion, so it may also stretch others.", "Copper's filled 3d levels lie too high in r²SCAN, which often makes the gap far too narrow, so the electrons' response may be several times too large.", "Stability away from Γ wasn't calculated.", "The values leave out spin–orbit coupling.", "The remaining notes are on the crystal's structure and ground state.", "The ground state's two gaps alone don't show whether spin–orbit coupling has inverted the bands.", "r²SCAN puts Cu's and Ag's filled d levels too high, so such a compound's gap is typically 0.6 to 1.1 eV too narrow, and can close."], "caution": "Some of these results are doubtful; see the notes after them.", "structure": {"cell": {"a": 12.11, "b": 5.64, "c": 5.656, "beta": 117.1}, "sites": [["Cu", "4c", 0.2505, 0, 0.2803], ["Hg", "2a", 0, 0.5024, 0], ["Ge", "2b", 0, 0.0176, 0.5], ["Se", "4c", 0.1398, 0.7805, 0.8652], ["S", "4c", 0.1323, 0.234, 0.4036]], "relaxed_in": "r²SCAN", "starting_structure": "a calculated one from the Open Quantum Materials Database"}, "values": {"lines_allowed_by_symmetry": 21, "strongest_line_cm-1": null, "strongest_line_percent_of_area": null, "strongest_line_efficiency_1e-9_per_cm_per_sr": null, "total_efficiency_1e-9_per_cm_per_sr": null, "lines": [{"frequency_cm-1": 40, "symmetry": "B", "area_percent_of_strongest": null, "kinetic_energy_and_motion": "Hg 49%, Cu 29%, Se 16%"}, {"frequency_cm-1": 41, "symmetry": "A", "area_percent_of_strongest": null, "kinetic_energy_and_motion": "Hg 48%, Cu 30%, Se 17%"}, {"frequency_cm-1": 51, "symmetry": "B", "area_percent_of_strongest": null, "kinetic_energy_and_motion": "Hg 58%, Ge 18%"}, {"frequency_cm-1": 71, "symmetry": "A", "area_percent_of_strongest": null, "kinetic_energy_and_motion": "Cu 84%"}, {"frequency_cm-1": 98, "symmetry": "B", "area_percent_of_strongest": null, "kinetic_energy_and_motion": "Cu 48%, Ge 27%"}, {"frequency_cm-1": 99, "symmetry": "A", "area_percent_of_strongest": null, "kinetic_energy_and_motion": "Cu 57%, Ge 20%, Se 15%"}, {"frequency_cm-1": 125, "symmetry": "B", "area_percent_of_strongest": null, "kinetic_energy_and_motion": "Cu 72%"}, {"frequency_cm-1": 134, "symmetry": "A", "area_percent_of_strongest": null, "kinetic_energy_and_motion": "Cu 51%, Se 23%"}, {"frequency_cm-1": 145, "symmetry": "B", "area_percent_of_strongest": null, "kinetic_energy_and_motion": "Cu 48%, Se 33%"}, {"frequency_cm-1": 170, "symmetry": "A", "area_percent_of_strongest": null, "kinetic_energy_and_motion": "Se 73%, Cu 19%"}, {"frequency_cm-1": 175, "symmetry": "B", "area_percent_of_strongest": null, "kinetic_energy_and_motion": "Se 74%, Cu 22%"}, {"frequency_cm-1": 178, "symmetry": "A", "area_percent_of_strongest": null, "kinetic_energy_and_motion": "Se 76%, Cu 21%"}, {"frequency_cm-1": 185, "symmetry": "B", "area_percent_of_strongest": null, "kinetic_energy_and_motion": "Se 43%, Ge 26%, Cu 19%"}, {"frequency_cm-1": 223, "symmetry": "A", "area_percent_of_strongest": null, "kinetic_energy_and_motion": "Se 59%, Ge 29%"}, {"frequency_cm-1": 250, "symmetry": "B", "area_percent_of_strongest": null, "kinetic_energy_and_motion": "S 85%"}, {"frequency_cm-1": 260, "symmetry": "B", "area_percent_of_strongest": null, "kinetic_energy_and_motion": "Ge 55%, Se 35%"}, {"frequency_cm-1": 261, "symmetry": "A", "area_percent_of_strongest": null, "kinetic_energy_and_motion": "S 91%"}, {"frequency_cm-1": 270, "symmetry": "B", "area_percent_of_strongest": null, "kinetic_energy_and_motion": "S 83%; stretches Cu–S"}, {"frequency_cm-1": 283, "symmetry": "A", "area_percent_of_strongest": null, "kinetic_energy_and_motion": "S 82%, Cu 16%; stretches Cu–S"}, {"frequency_cm-1": 331, "symmetry": "A", "area_percent_of_strongest": null, "kinetic_energy_and_motion": "S 82%, Ge 17%; stretches Ge–S"}, {"frequency_cm-1": 352, "symmetry": "B", "area_percent_of_strongest": null, "kinetic_energy_and_motion": "S 71%, Ge 28%; stretches Ge–S"}], "optical_modes_by_where_symmetry_allows_them": {"Raman and infrared": "10A + 11B"}, "mean_electronic_permittivity": null}, "ground_state": {"method": "r²SCAN", "program": "dft", "energy_above_hull_meV_per_atom": 19, "magnetic_order": "none"}, "notes_on_the_results": {"notes": ["In r²SCAN the crystal has almost no gap, so any laser would be in resonance.", "In r²SCAN the gap is only 0.06 eV, under our limit of 0.1 eV, below which the response to a field may not be converged.", "In r²SCAN the least direct gap is only 0.06 eV, under our limit of 0.7 eV, below which a response of third order depends strongly on the gap, and may not be converged. So the lines' areas, the permittivity and any longitudinal frequency are unsettled, and nothing that rests on them counts as a value.", "Its lines under 50 cm⁻¹ aren't counted among the strongest, in the shares or in the efficiencies. They lie close to the laser's own line, and their areas go nearly as the inverse square of an unsure frequency. As calculated, and in percent of the strongest line above 50 cm⁻¹, those areas are 5 at 40 and 13 at 41 cm⁻¹.", "By the unsettled areas, the line of largest area above 50 cm⁻¹, at 223 cm⁻¹ and of symmetry A, has an efficiency of 767475 × 10⁻⁹ per cm and steradian, and 46% of the area of all the transverse lines above 50 cm⁻¹. Together, they have 1656494 × 10⁻⁹ per cm and steradian.", "In the vibration at 223 cm⁻¹, with the largest move of an atom taken as 0.1 Å, the first-order changes of length include +0.01 to +0.02 Å for Cu–S (2.27 to 2.28 Å long), −0.15 Å for Ge–Se (2.39 Å long), +0.03 Å for Cu–Se (2.44 Å long), +0.05 Å for Hg–S (2.60 Å long) and +0.03 Å for Hg–Se (2.66 Å long).", "With a least direct gap of only 0.06 eV in r²SCAN, the Raman strengths are rough, and in our test a gap of 1.2 eV gave ZnO the wrong strongest line. They grow fast as a gap narrows, so any error in the gap shows in them, and a laser of 2.33 eV that is near the real gap, or above it, gives other strengths, by resonance.", "Polar modes are given at their transverse frequencies, with only the Raman area that is scattered within about 15 cm⁻¹ of those. Their longitudinal and oblique waves scatter at other frequencies, up to 363 cm⁻¹, and are left out of the lines, the total and the shares."]}, "run_times": {"this_property": ["r²SCAN DFPT Γ-point phonons with their ground state (8 atoms, 560 k-points): 47 min on 16 vCPUs (AMD EPYC).", "r²SCAN DFPT Γ-point phonons, permittivity and Born charges with their ground state (8 atoms, 240 k-points, 1,200-point k-mesh for the density and further k-points of its own for the field's response): 3.0 min on 16 vCPUs (AMD EPYC).", "r²SCAN DFPT Raman tensors and χ⁽²⁾ with their ground state (8 atoms, 4×4×4 k-mesh, 9×9×9 k-mesh for the density and further k-points of its own for the field's response): 22 min on 16 vCPUs (AMD EPYC).", "Together these used 19 vCPU-hours."]}}